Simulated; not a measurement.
{"formula": "YScO3", "space_group": "R-3", "property": "Seebeck coefficient against doping and temperature", "of": {"carriers": "electrons"}, "method": {"name": "Boltzmann equation at a constant relaxation time, on HSE06's bands with spin–orbit coupling, as our own script fitted them to its levels and r²SCAN's", "program": "The DFT code and BoltzTraP2 26.3.1", "known_error": "In our only tests with gaps over 1 eV in r²SCAN, on three oxides and TiCoSb, whose gaps reach 2.2 eV, it fell short of all 14 measured coefficients, typically by a third."}, "notes": ["BoltzTraP2 interpolated the bands from 334 k-points that symmetry leaves distinct, and misses further points near the edges by about 3 meV.", "Each mass is that of one parabolic band with as many electrons and the same conductivity or Seebeck coefficient.", "The values without an axis are for grains of all orientations side by side.", "While one sign of carrier conducts, the coefficient depends on how the relaxation time changes with energy, and not on its length. The second set of values has scattering in proportion to the density of states, which in doped crystals missed measurements by more, nearly always falling short, and sometimes had the wrong sign.", "Doping only moves the Fermi level in the static crystal's bands, which is crude at 10²¹ per cm³. Phonon drag and polarons are left out, and whether the crystal can be so doped or so heated isn't calculated.", "The remaining notes are on the crystal's structure and ground state.", "The gap in r²SCAN is typically 20 to 30% too narrow, by our tests."], "caution": "Some of these results are doubtful; see the notes after them.", "structure": {"cell": {"a": 5.542, "c": 14.709}, "sites": [["Y", "6c", 0, 0, 0.1376], ["Sc", "6c", 0, 0, 0.3521], ["O", "18f", 0.0211, 0.3056, 0.253]], "relaxed_in": "r²SCAN", "starting_structure": "a calculated one from the Open Quantum Materials Database"}, "values": {"net_doping_per_cm3": [1e+18, 1e+19, 1e+20, 1e+21], "seebeck_coefficient_microvolt_per_K": {"300 K": [-693, -494, -299, -126], "600 K": [-789, -591, -393, -205], "900 K": [-838, -640, -442, -248]}, "seebeck_coefficient_with_scattering_by_density_of_states_microvolt_per_K": {"300 K": [-631, -433, -239, -71], "600 K": [-729, -531, -334, -152], "900 K": [-797, -599, -402, -215]}, "seebeck_coefficient_by_axis_microvolt_per_K": {"a": {"300 K": [-695, -497, -302, -131], "600 K": [-792, -594, -397, -208], "900 K": [-840, -642, -444, -249]}, "c": {"300 K": [-687, -489, -293, -114], "600 K": [-781, -583, -385, -198], "900 K": [-835, -636, -438, -246]}}, "conductivity_over_relaxation_time_1e18_per_ohm_m_s": {"300 K": [0.018, 0.18, 1.8, 15], "600 K": [0.014, 0.14, 1.4, 13], "900 K": [0.012, 0.12, 1.2, 11]}, "conductivity_over_relaxation_time_by_axis_1e18_per_ohm_m_s": {"a": {"300 K": [0.018, 0.18, 1.8, 16], "600 K": [0.015, 0.15, 1.4, 14], "900 K": [0.013, 0.13, 1.2, 12]}, "c": {"300 K": [0.017, 0.17, 1.7, 14], "600 K": [0.013, 0.13, 1.3, 11], "900 K": [0.011, 0.11, 1.1, 10]}}, "fermi_level_above_the_conduction_band_bottom_eV": {"300 K": [-0.15, -0.09, -0.02, 0.06], "600 K": [-0.35, -0.23, -0.11, 0.02], "900 K": [-0.58, -0.4, -0.22, -0.03]}, "conductivity_mass_in_electron_masses": {"300 K": [1.6, 1.6, 1.6, 1.8], "600 K": [2.0, 2.0, 2.0, 2.2], "900 K": [2.4, 2.4, 2.4, 2.5]}, "seebeck_mass_in_electron_masses": {"300 K": [4.7, 4.7, 4.7, 4.8], "600 K": [4.9, 4.9, 4.9, 5.0], "900 K": [4.8, 4.8, 4.8, 4.8]}, "highest_power_factor_over_relaxation_time_1e10_W_per_m_K2_s": {"300 K": 25, "600 K": 54, "900 K": 70}, "doping_at_that_power_factor_per_cm3": {"300 K": 7e+20, "600 K": 1e+21, "900 K": 1e+21}, "seebeck_coefficient_at_that_power_factor_microvolt_per_K": {"300 K": -148, "600 K": -205, "900 K": -248}, "gap_of_these_bands_eV": 6.21}, "ground_state": {"method": "r²SCAN", "program": "dft", "energy_above_hull_meV_per_atom": 61, "magnetic_order": "none"}, "notes_on_the_results": {"notes": ["The bands are r²SCAN's, corrected by a fit to HSE06's own levels at 42 k-points. Near the edges the fit misses a point that is left out of it by about 4 meV, on average.", "The bands have a gap of 6.21 eV, against a gap of 5.02 eV in r²SCAN with spin–orbit coupling.", "Within 0.3 eV of their bottom, the conduction bands have minima at a point near k = (0.37, 0.25, 0.51) (6 valleys) and at Γ (one valley, 0.11 eV higher). Here k is in the reciprocal axes of the conventional cell. Valleys with a barrier of under 15 meV between them count as one.", "The highest power factor is sought among the dopings of 10¹⁷ to 10²¹ per cm³ that give the coefficient the carriers' own sign, and leave the Fermi level within 0.5 eV of the gap. At 600 and 900 K it is still rising at one of those limits.", "The remaining notes are on the crystal's structure and ground state.", "Another structure of this formula, one from the Materials Project in space group Pnma, lies 46 meV per atom below the crystal."]}, "run_times": {"this_property": ["r²SCAN+SOC single point with band energies, 5 runs (10 atoms, 4×4×4 k-mesh): from 6 s (bands at 14 k-points) to 23 s (bands at 150 k-points) on 16 vCPUs (AMD EPYC), summing to 70 s.", "r²SCAN+SOC single point with band energies (10 atoms, 4×4×4 k-mesh, bands at 10 k-points): 13 s on 4 vCPUs (AMD EPYC).", "Gaussian-process model of a hybrid's correction to the bands, 3 runs: 2 to 3 s each on 4 vCPUs (AMD EPYC), summing to 7 s.", "HSE06+SOC single point with band energies, 2 runs (10 atoms, 50 k-points, light settings): 67 s (bands at 18 k-points) and 68 s (bands at 14 k-points) on 16 vCPUs (AMD EPYC).", "BoltzTraP2, band interpolation and Boltzmann transport (10 atoms, 12 bands, 334 irreducible k-points): 8 s on 4 vCPUs (AMD EPYC).", "BoltzTraP2, band interpolation and search for valleys (10 atoms, 12 bands, 334 irreducible k-points): 4 s on 4 vCPUs (AMD EPYC).", "Together these used 57 vCPU-minutes."]}}